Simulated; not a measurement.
{"series": "Scattering at L12-Al3Zr(111), with about 8 annealed adsorbed atoms on each nm²", "what_changes": "the element", "about": "These values are gathered from the members' own records, and the series may have further members that aren't given here. A pair of members is compared in the methods that have both. The methods disagree on it if two put it in opposite orders, each by more than any stated margin, and it's otherwise too close to tell if one is within that margin. Signs are counted likewise. A percentage is null where the mean size is within the margin. Agreement between methods doesn't show that they're right.", "quantities": [{"quantity": "drift_lost", "methods_and_checks": ["Plane-wave PAW DFT in the DFT code gave the probabilities with which the face reflects each Bloch state at the Fermi level of a half-infinite crystal into each other one. Boltzmann's equation then gave what that costs a current along the face, with the crystal's own band velocities and one mean free path for all states. Nothing is fitted. Structures were relaxed in r²SCAN (with rVV10 under a sheet), in cells about 1 nm wide, but for steps and ordered layers. A learned potential first relaxed any defects and roughness, and annealed or melted any cover that was laid at random, which may have ordered. All methods share those structures. Faces and their endings were chosen by their geometry, and not by their energies. drift_lost is 0 for a face that keeps every electron's velocity along it, and 1 for a diffuse one, and it passes 1 where electrons are turned back. One minus it is the specularity that gives a thick film the same resistivity under Fuchs' boundary condition on this crystal's own Fermi surface. That isn't the one that the free-electron formula would fit, nor the share that keeps its wavevector. The added resistivity times the thickness is for one such face on a film that is much thicker than the mean free path, and doesn't depend on that path. Both are means over the current's directions in the face, unless one is named. A point defect's cross-section is the rise in drift_lost over the flat bare face's, times the area for each defect. The atoms are frozen. Left out are roughness on scales beyond the cell, any conduction by surface states or by a covering layer itself, collisions while an electron lingers at the face, and a thin film's own quantised bands. This method missed its lab check. The main method differed from 14 measured rises in resistivity of thin single-crystal films, of 6 elemental metals, by a factor of 1.8 on average (all too low), with a guessed roughness or cover and the other face diffuse. In the one magnet it was over fourfold too low. It differed from 12 measured effects of covering or roughening a face by a factor of 2.0 on average, and on differences between one metal's covers did hardly better than predicting none. Nearly all of those measurements are from one laboratory. No compound has a firm check. Earlier calculations of scattering at faces missed too. For adsorbates in eight small cells, a cutoff of 570 eV, a thicker slab and a denser self-consistent mesh each moved drift_lost by at most 1.5%, four times the summed k-points by at most 3% (but one bare face's by 7%), and a deeper and finer relaxation by at most 6%. Cells 1.5 times as wide moved it by at most 3% for four rough faces and by +13% for an oxidised one, and raised four lone adsorbates' cross-sections by 0 to 23%. A smearing of 0.2 eV can itself change a face's reflections. Quantum wave packets, in tight-binding models fitted to DFT, were run on wide unrelaxed films 4 to 10 nm thick, with a lifetime of 15 fs. Their rise over the bulk's resistivity was the following multiple of this model's for the same finite film: 1.07 to 1.4 for rough Cu(111) and Cu(100), 1.4 to 1.6 for rough Rh(111), 1.6 to 2.4 for rough Mo(100), 0.8 to 0.9 for flat Cu(111), 1.2 to 1.3 for flat Rh(111), and 1.6 to 1.9 for flat Mo(100). On flat Cu(100) they gave a rise of 2 to 4%, where this model gives under 0.5%."], "members": [{"member": "flat and bare", "r²SCAN": 0.492, "PBEsol": 0.514, "LAK": 0.489}, {"member": "about 8 O atoms on each nm², laid at random and annealed", "note": "Its own record has a doubt."}]}]}